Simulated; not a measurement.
{"formula": "Ca(N3)2", "space_group": "Fddd", "property": "doping limits", "method": {"name": "r²SCAN supercells of the charged native defects, at one k-point, corrected for their size, and set against HSE06's band edges", "program": "VASP 6.6.1, with our DFT code for the band edges and the permittivity, and pydefect 0.10.1 for the correction", "known_error": "Where two crystals' limits differed by 0.75 eV or more, the one with the lower value had reached the higher measured carrier density in 26 of 26 p-type pairs, mostly against three oxides, and 36 of 47 n-type ones, and in wide gaps the limits can be too hopeful by 0.7 eV or more."}, "notes": ["The limits are from vacancies of Ca and N; the vacancy of a whole N₃ group; interstitial Ca and N; the antisites Ca on N and N on Ca. Net charges are in brackets, with any spin. The elements' usual charges are no guide here, so each is taken with its electrons paired at growing charges of both signs, up to one that is too great for it, and beyond 4 only as far as its ions' full charges lead. One that involves only Ca keeps its usual charge, though. Unpaired electrons are tried where one of those states has a level for them. A listed state needn't be the defect's stable one anywhere in the gap, and at a high charge may include carriers that the host traps beside it. A defect that rebuilds its bonds in a way that wasn't calculated may cost less, which would make a limit too hopeful. No group was calculated as an interstitial. The supercell has 56 atoms, and its images lie 9.9 Å apart. There, at one mean-value k-point, away from Γ, VASP relaxed 79 defect structures with PBEsol, and then, with r²SCAN, each defect's best at each charge that it held. A relaxation stops, often at its first step in the second functional, once it is predicted to gain under 4 meV more in the first or 8 meV in the second, and that gain is counted. One that runs out of steps may have up to 50 meV left. The size correction (after Kumagai and Oba) uses a static permittivity of 5.1 to 9.6 by axis.", "A limit is the Fermi level at which the first of these native defects costs nothing, and says nothing of whether a dopant dissolves or is shallow.", "The remaining notes are on the crystal's structure and ground state.", "r²SCAN makes azides too stable beside N₂. So an azide can seem stable though the real one would release energy by giving off N₂.", "The gap in r²SCAN is typically 20 to 30% too narrow, by our tests."], "caution": "Some of these results are doubtful; see the notes after them.", "values": {"host_band_gap_eV": 4.77, "p_type_limit_above_valence_band_eV": 2.85, "n_type_limit_below_conduction_band_eV": -0.15, "growth_for_these_limits": "the only one that competing phases leave", "are_only_lower_bounds": true}, "structure": {"origin_choice": 2, "cell": {"a": 5.909, "b": 11.049, "c": 11.28}, "sites": [["Ca", "8a", 0.125, 0.125, 0.125], ["N", "16g", 0.125, 0.125, 0.4994], ["N", "32h", 0.0261, 0.3065, 0.9986]], "relaxed_in": "r²SCAN", "starting_structure": "a calculated one from the Materials Project"}, "ground_state": {"method": "r²SCAN", "program": "our DFT code", "energy_above_hull_meV_per_atom": 86, "magnetic_order": "none"}, "notes_on_the_results": {"notes": ["Aligned by the mean electrostatic potential, HSE06's valence-band top lies 0.45 eV below r²SCAN's, and its conduction-band bottom 0.38 eV above r²SCAN's, whose gap is 3.93 eV with the supercell's settings. The chemical potentials are bounded by the crystal's competing phases, calculated in our DFT code with r²SCAN at 0 K, and by N₂ at 1000 K and 1 bar, with free energies from CODATA and the NIST-JANAF tables. Any lower form of its own formula is ignored. These energies put the crystal 77 meV per atom above its competing phases of other formulas, so it is taken as level with them, which narrows the chemical potentials' range or fixes them. No growth is in equilibrium with so unstable a crystal. Its own atoms' chemical potentials are on average 0.08 eV higher than those that are used, and one element's may be many times that, which could shift a limit either way.", "p-type limit: 2.85 eV, counted from the valence-band top into the gap. With the Fermi level there, the N vacancy (+) costs nothing. This is with chemical potentials, counted from the elements at 0 K, of −1.94 eV for Ca and 0.00 eV for N, in equilibrium with solid CaN₂ from the Materials Project. By these energies the crystal can't form from N₂ at 1000 K and 1 bar (−1.03 eV for N).", "In that growth, with the Fermi level at the valence-band top, the formation energies, in the order in which the donors would pin it, are −2.85 eV for the N vacancy (+), −2.78 eV for the N₃ vacancy (+), −3.67 eV for Ca on N (2+, spin 1/2), −4.72 eV for Ca on N (3+), −3.03 eV for interstitial Ca (2+), −1.04 eV for interstitial N (+), −0.63 eV for Ca on N (+, spin 1), −0.35 eV for interstitial Ca (+, spin 1/2), 4.06 eV for interstitial N (3+), 3.50 eV for interstitial N (2+, spin 1/2), 8.47 eV for N on Ca (2+, spin 1/2) and 8.02 eV for N on Ca (+). Where a defect costs more at a greater charge, by these energies it never takes that charge with the Fermi level in the gap. Around the N vacancy (+), its 2 nearest N (at first 1.17 Å away) move about 0.6 Å inwards, and two N have formed a bond of 1.11 Å.", "n-type limit: −0.15 eV, counted from the conduction-band bottom into the gap, and so inside the band. Only with the Fermi level there would the Ca vacancy (2−) cost nothing. In a gap this wide, the error in that edge leaves it open whether n-type doping is hindered. This is in the same growth.", "In that growth, with the Fermi level at the conduction-band bottom, the formation energies, in the order in which the acceptors would pin it, are 0.31 eV for the Ca vacancy (2−), 0.54 eV for the N vacancy (2−, spin 1/2), 0.38 eV for the N vacancy (−, spin 1), 1.12 eV for N on Ca (2−, spin 1/2), 1.74 eV for interstitial N (3−), 1.38 eV for interstitial N (2−, spin 1/2), 2.99 eV for N on Ca (4−, spin 1/2), 3.14 eV for Ca on N (4−, spin 1/2), 2.37 eV for the N vacancy (3−), 2.59 eV for Ca on N (3−), 2.13 eV for Ca on N (2−, spin 1/2), 3.45 eV for N on Ca (3−), 1.34 eV for N on Ca (−), 6.83 eV for N on Ca (5−), 1.55 eV for interstitial N (−), 2.48 eV for Ca on N (−) and 3.95 eV for the Ca vacancy (−, spin 1/2). Where a defect costs more at a greater charge, by these energies it never takes that charge with the Fermi level in the gap. For a lower form of N on Ca (5−) there is only a rough estimate from PBEsol, by which it would pin the Fermi level later. Around the Ca vacancy (2−), its 8 nearest N (at first 2.53 to 2.60 Å away) move by 0.1 to 0.3 Å outwards.", "HSE06 often falls short in a gap this wide. DD-RSH-CAM, a hybrid whose exact exchange follows the crystal's screening in r²SCAN, puts the band edges 6.5 eV apart, by our DFT code and without spin–orbit coupling. With its edges in place of HSE06's, the same defects would give a p-type limit of 3.81 eV and an n-type limit of 0.67 eV. In our tests on four oxides and nitrides, published n-type limits lay within about 0.2 eV of DD-RSH-CAM's, and three p-type ones between the two hybrids'.", "The N vacancy (3+), the N vacancy (2+), the N₃ vacancy (3+), the N₃ vacancy (2+), Ca on N (5+), Ca on N (4+) and N on Ca (3+) are left out, since each doesn't hold that charge here, and takes electrons from the valence band or from distant atoms. The N vacancy (4−) and the N₃ vacancy (−) are left out, since each doesn't hold that charge here, and gives electrons to the conduction band or to distant atoms. Whether a defect holds a charge was tested only in PBEsol or r²SCAN, so a state that is left out might be held with the Fermi level between r²SCAN's band edge and HSE06's. The n-type limit lies beyond r²SCAN's own band edge, so such a state could pin the Fermi level sooner. A hole or an electron in a wide orbital that is made of a band's own states is taken to move with that band's edge from r²SCAN to HSE06. The formation energies above include that change, which is 0.45 eV for N on Ca (2+, spin 1/2), 0.45 eV for the Ca vacancy (−, spin 1/2), 0.76 eV for the N vacancy (3−) and 0.76 eV for N on Ca (5−).", "A self-trapped electron in the perfect crystal, which isn't counted here, costs nothing with the Fermi level 0.86 eV below the conduction-band bottom, so by this method it pins the Fermi level there first.", "The remaining notes are on the crystal's structure and ground state.", "Learned potentials relaxed some other structures of this formula and put them higher, and DFT didn't calculate them, so one may still be lower."]}, "run_times": {"this_property": ["Our DFT code, r²SCAN single point (14 atoms, 45 k-points): 6 s on 4 vCPUs (Intel Xeon Platinum 8259CL).", "Our DFT code, HSE06 single point with band energies (14 atoms, 45 k-points, bands at 4 k-points): 38 s on 16 vCPUs (AMD EPYC).", "Our DFT code, r²SCAN single point with band energies (14 atoms, 5×5×5 k-mesh, bands at 4 k-points): 9 s on 4 vCPUs (AMD EPYC).", "Our DFT code, r²SCAN DFPT Γ-point phonons, permittivity and Born charges with their ground state (14 atoms, 45 k-points, further k-points of its own for the field's response): 15 s on 16 vCPUs (AMD EPYC).", "pydefect, finite-size charge corrections, 112 runs: 2 to 3 s each on 4 vCPUs (AMD EPYC), summing to 5.1 min.", "Our DFT code, r²SCAN DFPT permittivity and Born charges with their ground state (14 atoms, 45 k-points, further k-points of its own for the field's response): 9 s on 16 vCPUs (AMD EPYC).", "Our DFT code, RPA@r²SCAN dielectric matrix at one q-point with its ground state (14 atoms, 3 k-points, 768 empty bands, 150 eV screening cutoff): 9 s on 16 vCPUs (AMD EPYC).", "Our DFT code, DD-RSH-CAM single point (14 atoms, 45 k-points): 27 s on 16 vCPUs (AMD EPYC).", "Our DFT code, DD-RSH-CAM's screened stand-in single point with band energies (14 atoms, 45 k-points, bands at 4 k-points): 52 s on 16 vCPUs (AMD EPYC).", "Its runs, timed or not, include those on the perfect crystal, and any on an element, but not those behind its hull of competing phases."]}}